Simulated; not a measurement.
{"formula": "Na4GaNp3S8", "space_group": "R-3m", "property": "relaxed structure and formation energy", "method": {"name": "r²SCAN", "program": "dft", "known_error": "On compounds of Pa to Cm in our tests, with or without rVV10, it missed over 50 measured formation enthalpies by 0.07 to 0.08 eV per atom and 147 volumes by 2.2% on average."}, "notes": ["A learned potential took the relaxation's first steps, and DFT finished it. No distortion of lower symmetry was looked for, except any that an order of spins or orbitals brings, so the crystal may be unstable against one.", "The values with spin–orbit coupling rest on a further run, with no atom moved and the spins started along c. All the others leave it out. With Pa to Cm we haven't tested the coupling's effect on the formation energy against measurement, and it can differ much between functionals and between programs.", "The hull is built from a list of measured and predicted phases of these elements, in the same method. Most of those were relaxed by a learned potential and then loosely by DFT, which in a few left the potential's cell as it was.", "In our tests the cohesive energies of Th to Cm missed by up to 1 eV per atom.", "The states at the Fermi level are averaged over about 0.1 eV.", "A label such as Na1 counts that element's sites, in the structure's order.", "The formation energy is relative to bcc Na, α-Ga, α-Np and orthorhombic S₈.", "Our list of phases has no other structure of this formula, so none was compared.", "A partly filled 5f shell has several states in r²SCAN, and a calculation can end in one that is up to 0.1 eV per atom above the lowest, with another gap and another ranking of the magnetic orders.", "The moments on neptunium are the spins alone, without the orbital moment, which opposes the spin and is usually as large or larger. The real moments on neptunium, and their order, may be quite different, or they may vanish.", "Neptunium has no stable isotope, so this crystal is radioactive.", "r²SCAN puts the filled 5f levels of neptunium too high and the empty ones too low, which can close a gap, and then makes its magnetic order unreliable.", "r²SCAN can give a metal moments that are too large, or that the real one lacks, and can choose the wrong order."], "caution": "Some of these results are doubtful; see the notes after them.", "structure": {"cell": {"a": 8.025, "c": 19.694}, "sites": [["Na", "3a", 0, 0, 0], ["Na", "9e", 0.5, 0, 0], ["Ga", "3b", 0, 0, 0.5], ["Np", "9d", 0.5, 0, 0.5], ["S", "6c", 0, 0, 0.2449], ["S", "18h", 0.1754, 0.8246, 0.0929]], "relaxed_in": "r²SCAN", "before_relaxation": {"source": "a calculated one from the Alexandria database", "space_group": "R-3m", "cell": {"a": 8.103, "c": 19.564}, "sites": [["Na", "3a", 0, 0, 0], ["Na", "9e", 0.5, 0, 0], ["Ga", "3b", 0, 0, 0.5], ["Np", "9d", 0.5, 0, 0.5], ["S", "6c", 0, 0, 0.2425], ["S", "18h", 0.1609, 0.8391, 0.0933]]}}, "values": {"formation_energy_eV_per_atom": -1.649, "energy_above_hull_meV_per_atom": 79, "cohesive_energy_eV_per_atom": 4.39, "band_gap_eV": 0.0, "states_at_fermi_level_per_eV_per_atom": 0.28, "unenhanced_sommerfeld_coefficient_mJ_per_K2_per_mol_of_atoms": 0.65, "density_g_per_cm3": 5.12, "volume_Å3_per_atom": 22.88, "magnetic_order": "ferromagnetic", "kind_of_order_is_decided_in_this_method": false, "net_moment_μB_per_formula_unit": 11.51, "formation_energy_with_spin_orbit_eV_per_atom": -1.618, "band_gap_with_spin_orbit_eV": 0.0, "states_at_fermi_level_with_spin_orbit_per_eV_per_atom": 0.34, "dimensions_of_bonding": 3, "is_polar": false, "nearest_neighbours_Å": {"Ga–S": 2.63, "Np–S": 2.78, "Na–S": 2.9}, "neighbours": {"Na1": "6 S at 3.05 Å [NaS₆ octahedron]", "Na2": "6 S (2 at 2.90 and 4 at 2.91 Å) [NaS₆ octahedron, angles 82 to 98°]", "Ga": "6 S at 2.63 Å [GaS₆ octahedron]", "Np": "6 S (2 at 2.78 and 4 at 2.79 Å) [NpS₆ octahedron, angles 82 to 98°]", "S1": "3 Np at 2.78 Å and 3 Na at 2.90 Å", "S2": "1 Ga at 2.63 Å, 2 Np at 2.79 Å and 3 Na (2 at 2.91 and 1 at 3.05 Å)"}, "lowest_mixture_of_other_formulas": [{"formula": "NaNpS2", "space_group": "R-3m", "share_of_atoms": 0.75, "formation_energy_eV_per_atom": -1.927, "structure_is_from": "OQMD"}, {"formula": "NaGaS2", "space_group": "I-42d", "share_of_atoms": 0.25, "formation_energy_eV_per_atom": -1.134, "structure_is_by_analogy": true}], "energy_above_that_mixture_meV_per_atom": 79}, "notes_on_the_results": {"notes": ["Through its 6 S, Na1 shares edges with 6 Na and 6 Np, and corners with 6 Ga. Through its 6 S, Na2 shares edges with 6 Na, 2 Ga and 4 Np, and corners with 6 Np. Through its 6 S, Ga shares edges with 6 Na and 6 Np, and corners with 6 Na. Through its 6 S, Np shares edges with 6 Na, 2 Ga and 4 Np, and corners with 6 Na.", "The magnetic order is undecided, since the lowest states are too close to rank with confidence."]}, "run_times": {"relaxation_and_ground_state": ["The learned potential PET-OMat, first guess at the structure, which DFT may not use (16 atoms): 6 s on 4 vCPUs (Intel Xeon).", "r²SCAN single point, 2 runs (16 atoms, spin-polarised): 74 s (3×3×3 k-mesh) and 2.1 min (98 k-points, light settings) on 4 vCPUs (Intel Xeon).", "r²SCAN single point, 11 runs (spin-polarised): from 45 s (16 atoms, 108 k-points, light settings) to 11 min (16 atoms, 700 k-points) on 16 vCPUs, summing to 35 min.", "r²SCAN single point, 3 runs (spin-polarised): from 3.8 min to 98 min (both of those: 32 atoms, 392 k-points) on 32 vCPUs, summing to 2.6 h.", "r²SCAN relaxation, 4 runs (spin-polarised): from 5.5 min (16 atoms, 5×5×5 k-mesh, 12 steps) to 20 min (32 atoms, 392 k-points, 6 steps) on 16 vCPUs (Intel Xeon), summing to 55 min.", "r²SCAN relaxation, 2 runs (spin-polarised): 47 min (32 atoms, 64 k-points, 9 steps) and 2.2 h (64 atoms, 36 k-points, 11 steps) on 32 vCPUs (Intel Xeon).", "r²SCAN relaxation, with its SCF unconverged, 4 runs (spin-polarised): from 7.6 min (32 atoms, 64 k-points) to 2.2 h (32 atoms, 392 k-points) on 16 vCPUs, summing to 4.2 h.", "r²SCAN single point, with its SCF unconverged, 2 runs (64 atoms, 196 k-points, spin-polarised): 31 to 42 min each on 32 vCPUs.", "r²SCAN single point, with its SCF unconverged (32 atoms, 392 k-points, spin-polarised): 23 min on 16 vCPUs (AMD EPYC).", "r²SCAN single point, out of memory (64 atoms, 196 k-points, spin-polarised): 2 s on 32 vCPUs (AMD EPYC).", "r²SCAN relaxation, out of memory (32 atoms, 392 k-points, spin-polarised): 5 s on 32 vCPUs (AMD EPYC).", "r²SCAN single point with band energies (16 atoms, 784 k-points, bands at 65 k-points, spin-polarised): 3.8 min on 16 vCPUs (AMD EPYC).", "r²SCAN single point with density of states (16 atoms, 4×4×4 k-mesh, 8×8×8 k-mesh for the density of states, spin-polarised): 94 s on 16 vCPUs (AMD EPYC).", "r²SCAN+SOC single point with density of states (16 atoms, 4×4×4 k-mesh, 8×8×8 k-mesh for the density of states): 3.9 min on 16 vCPUs (AMD EPYC).", "Together these used 317 vCPU-hours."]}}